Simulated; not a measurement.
{"material": "C2/m Ni₃Sn₄(001) on P4/mmm MnPt(001)", "family": "joints between two conductors", "design": {"substrate": "MnPt", "film": "Ni3Sn4", "fit": 1}, "method": "One abrupt interface between two stoichiometric slabs in vacuum, at 0 K, with the film strained to the substrate. Indices are on the axes of each space group's standard setting. Each crystal was relaxed beforehand in r²SCAN+rVV10 in VASP. The learned potential PET-MAD ranked its faces and endings, and with D3 chose the arrangement, and but for magnetic metals and some other magnets set the film's thinning and inner displacements and each slab's far face, which DFT holds as they are. r²SCAN+rVV10 in our DFT code (PAW, 480 eV, dipole correction) relaxed up to 6 Å on each side of the interface, and the same atoms of each slab alone, for up to three pairs of endings. The values are those of the pair with the highest work of separation less the cost of its two cuts, which is the potential's less what the bare slabs gain in DFT. The potential has no spin, so for each of a magnet's other endings its best pair was relaxed in the same way, however far behind it ranked there. They're ranked against single points of the first search's leading pair on that build, whose relaxed bare film they use where they share it. In that ranking the cuts' costs are from the bare slabs' DFT energies. Any lead of under 0.4 J/m² then counts as a tie, as does one against a further pair that rests on the cost of a slab whose two faces are unlike.", "check_against_measurements": {"summary": "The works were compared with published values for 30 pairs. The 6 pairs of solid elements, whose values rest on estimated surface energies, were 0.27 J/m² off (root mean square), but the 24 of a metal on a carbide, nitride or boride, mostly measured as liquid drops and then raised by 28% (the median by which the solid metals' calculated surface energies exceed their liquids' measured surface tensions), were 1.3 J/m² too high on average, and their differences hardly beat predicting none (1.15 against 1.26 J/m²). The work functions of 41 faces, nearly all of elements, were 0.31 eV off, and 0.11 eV too low on average. Works between other compounds, and the distance, are unchecked. About a fifth of the library was added after this comparison: most of its magnets, ordered alloys and semimetals, every crystal of over 24 atoms, and those with Pr, Nd or a noble gas.", "properties": {"work of separation": {"bar": "missed, with an error in a change of 1.18 J/m², against a bar of 0.45 and 1.44 for predicting no change", "least_change_taken_as_resolved": "1.45 J/m²"}, "contact potential": {"bar": "missed, with an error in a change of 0.41 eV, against a bar of 0.30 and 0.82 for predicting no change", "least_change_taken_as_resolved": "0.45 eV"}}}, "warnings": ["r²SCAN often makes a magnetic metal's moments too large, as it may MnPt's.", "Nothing tests how far the two crystals would react in time, or whether this interface could be grown. Other faces, endings or oxygen contents can give very different values."], "caution": "Some of these results are doubtful; see the notes after them.", "substrate": {"formula": "MnPt", "space_group": "P4/mmm", "lattice_lengths_A": [2.826, 2.826, 3.649], "face": "(001)", "cells_in_the_ending": 1, "outer_planes_before_relaxing": "Pt₂, Mn₂ at 1.8 Å", "on_the_relaxed_bare_face": "each element's outermost atom lies at a depth of 0.0 Å for Pt and 1.7 Å for Mn", "bare_work_function_eV": null}, "film": {"formula": "Ni3Sn4", "space_group": "C2/m", "lattice_lengths_A": [12.135, 4.041, 5.201], "face": "(001)", "cells_in_the_ending": 1, "outer_planes_before_relaxing": "NiSn, Sn at 0.7 Å, Ni at 1.7 Å, Sn at 2.6 Å", "on_the_relaxed_bare_face": "each element's outermost atom lies at a depth of 0.0 Å for Sn and 0.1 Å for Ni", "note": "The lattice lengths are the unstrained crystal's, and the bare levels the strained film's.", "bare_work_function_eV": 4.43}, "fit": "2 cells of Ni₃Sn₄(001) on 3 of MnPt(001), with [010] along [110], in 47.9 Å² and 90 atoms; the film is strained by −1.1% and −1.2% in the plane and +1.2% along its normal", "values": {"work_of_separation_J_per_m2": 3.46, "shortest_distance_across_A": 2.7, "contact_potential_eV": null}, "standard_errors": {}, "definitions": {"work_of_separation_J_per_m2": "The energy to part the interface into two relaxed slabs, with the film still strained.", "shortest_distance_across_A": "The shortest distance between an atom of the substrate and one of the film.", "contact_potential_eV": "The film's work function less the substrate's, on the bare faces that join."}, "search": ["the learned potential PET-MAD, with D3's dispersion, relaxed 32 placings of 2 pairs of endings, and has a work of separation of 3.34 J/m² for this one", "MnPt ends, before relaxing and in one cell of its face, in Pt₂, Mn₂ at 1.8 Å", "Ni₃Sn₄ ends, before relaxing and in one cell of its face, in NiSn, Sn at 0.7 Å, Ni at 1.7 Å, Sn at 2.6 Å", "the potential has no spin, and was given V in place of Mn", "in the search, magnetic MnPt kept its bulk's structure throughout"], "other_endings": null, "bonding": "shortest distance across 2.70 Å (Ni–Pt, the film's atom first); contacts within 1.17 times their covalent radii and 0.7 Å of both atoms' shortest: Ni–Pt 16.7 per nm² at 2.70–2.76 Å, Sn–Pt 29.2 per nm² at 2.72–3.00 Å", "magnetism": ["bulk MnPt is antiferromagnetic, with 4.0 µB on Mn, which came lowest from 6 collinear starts in VASP's r²SCAN before it was relaxed, by 72 meV for each magnetic atom; longer and non-collinear orders weren't tried, and the real crystal's may differ", "in our DFT code, by Hirshfeld's partition and not in VASP's spheres, its magnetic atoms nearest the interface have 3.9 µB on Mn, against 3.9 µB on Mn at the bare face; inside the slab they have 3.9 µB on Mn", "MnPt's cells are counted as magnetic ones, and its slab's moments needn't cancel", "with spins started as in the bulk, the joined cell has 0.0 µB, and its parts 0.0"], "moments_of_the_structures_atoms_bohr_magnetons": [4.31, -4.31, 0.0, -0.0, 3.93, -3.93, 0.0, -0.0, 3.92, -3.93, -0.01, 0.0, 3.88, -3.91, -0.01, -0.02, 4.32, -4.31, 0.0, -0.0, 3.93, -3.93, 0.0, -0.0, 3.93, -3.92, 0.01, 0.01, 3.91, -3.88, -0.0, 0.01, 4.31, -4.32, 0.0, -0.0, 3.93, -3.93, 0.0, -0.0, 3.93, -3.93, -0.0, -0.01, 3.91, -3.91, 0.02, 0.0, 0.01, -0.0, -0.0, 0.01, -0.0, 0.0, -0.01, -0.0, 0.0, 0.0, 0.01, -0.0, 0.01, 0.01, -0.01, -0.01, 0.02, -0.02, 0.0, -0.01, -0.21, -0.01, 0.0, 0.0, -0.01, 0.0, -0.0, 0.01, 0.0, -0.0, -0.0, -0.01, 0.0, -0.01, -0.01, 0.01, 0.01, -0.02, 0.02, -0.0, 0.01, 0.21], "structure": {"cell_A": [[3.996, 0.0, 0.0], [0.0, 11.988, 0.0], [0.0, 0.0, 40.96]], "symbols": "Mn Mn Pt Pt Mn Mn Pt Pt Mn Mn Pt Pt Mn Mn Pt Pt Mn Mn Pt Pt Mn Mn Pt Pt Mn Mn Pt Pt Mn Mn Pt Pt Mn Mn Pt Pt Mn Mn Pt Pt Mn Mn Pt Pt Mn Mn Pt Pt Ni Sn Sn Ni Sn Sn Ni Ni Sn Sn Ni Sn Sn Ni Ni Sn Sn Ni Sn Sn Ni Ni Sn Sn Ni Sn Sn Ni Ni Sn Sn Ni Sn Sn Ni Ni Sn Sn Ni Sn Sn Ni", "substrate_atoms": 48, "positions_from_the_learned_potential_A": [[0.0, 0.0, 6.52], [2.0, 2.0, 6.52], [2.0, 0.0, 8.35], [0.0, 2.0, 8.35], [0.0, 0.0, 10.17], [2.0, 2.0, 10.17], [2.0, 0.0, 12.0], [0.0, 2.0, 12.0], [0.0, 0.0, 13.82], [2.0, 2.0, 13.82], [2.0, 0.0, 15.65], [0.0, 2.0, 15.65], [0.0, 0.0, 17.47], [2.0, 2.0, 17.47], [2.0, 0.0, 19.29], [0.0, 2.0, 19.29], [0.0, 4.0, 6.52], [2.0, 5.99, 6.52], [2.0, 4.0, 8.35], [0.0, 5.99, 8.35], [0.0, 4.0, 10.17], [2.0, 5.99, 10.17], [2.0, 4.0, 12.0], [0.0, 5.99, 12.0], [0.0, 4.0, 13.82], [2.0, 5.99, 13.82], [2.0, 4.0, 15.65], [0.0, 5.99, 15.65], [0.0, 4.0, 17.47], [2.0, 5.99, 17.47], [2.0, 4.0, 19.29], [0.0, 5.99, 19.29], [0.0, 7.99, 6.52], [2.0, 9.99, 6.52], [2.0, 7.99, 8.35], [0.0, 9.99, 8.35], [0.0, 7.99, 10.17], [2.0, 9.99, 10.17], [2.0, 7.99, 12.0], [0.0, 9.99, 12.0], [0.0, 7.99, 13.82], [2.0, 9.99, 13.82], [2.0, 7.99, 15.65], [0.0, 9.99, 15.65], [0.0, 7.99, 17.47], [2.0, 9.99, 17.47], [2.0, 7.99, 19.29], [0.0, 9.99, 19.29], [3.99, 5.67, 34.32], [2.0, 4.07, 34.44], [3.99, 1.26, 33.95], [4.0, 3.54, 32.88], [0.0, 5.88, 31.86], [2.0, 3.11, 31.32], [0.0, 1.43, 31.16], [2.0, 1.07, 29.51], [2.0, 5.35, 29.39], [0.0, 2.59, 28.76], [0.0, 4.88, 27.8], [2.0, 1.18, 26.85], [2.0, 4.42, 26.21], [0.0, 2.7, 26.1], [2.0, 2.36, 24.45], [0.0, 0.67, 24.35], [0.0, 3.88, 23.7], [0.0, 6.22, 22.78], [2.0, 2.49, 21.67], [2.0, 5.87, 21.25], [0.0, 4.06, 21.17], [2.0, 11.66, 34.32], [4.0, 10.06, 34.44], [2.0, 7.26, 33.95], [2.0, 9.53, 32.88], [2.0, 11.88, 31.86], [0.0, 9.11, 31.32], [2.0, 7.43, 31.16], [0.0, 7.07, 29.51], [0.0, 11.34, 29.39], [2.0, 8.58, 28.76], [2.0, 10.87, 27.8], [0.0, 7.18, 26.85], [0.0, 10.41, 26.21], [2.0, 8.69, 26.1], [0.0, 8.36, 24.45], [2.0, 6.67, 24.35], [2.0, 9.87, 23.7], [2.0, 0.23, 22.78], [0.0, 8.48, 21.67], [3.99, 11.86, 21.26], [2.0, 10.06, 21.17]], "relaxed_positions_A": [[0.0, 0.0, 6.52], [2.0, 2.0, 6.52], [2.0, 0.0, 8.35], [0.0, 2.0, 8.35], [0.0, 0.0, 10.17], [2.0, 2.0, 10.17], [2.0, 0.0, 12.0], [0.0, 2.0, 12.0], [0.0, 0.0, 13.82], [2.0, 2.0, 13.82], [2.0, 0.0, 15.64], [0.0, 2.0, 15.64], [0.0, 0.02, 17.49], [2.0, 2.0, 17.5], [2.0, 0.01, 19.24], [0.0, 2.02, 19.4], [0.0, 4.0, 6.52], [2.0, 5.99, 6.52], [2.0, 4.0, 8.35], [0.0, 5.99, 8.35], [0.0, 4.0, 10.17], [2.0, 5.99, 10.17], [2.0, 4.0, 12.0], [0.0, 5.99, 12.0], [0.0, 4.0, 13.82], [2.0, 5.99, 13.82], [2.0, 4.0, 15.64], [0.0, 6.0, 15.64], [0.0, 3.99, 17.48], [2.0, 6.02, 17.49], [2.0, 3.99, 19.25], [0.0, 6.0, 19.24], [0.0, 7.99, 6.52], [2.0, 9.99, 6.52], [2.0, 7.99, 8.35], [0.0, 9.99, 8.35], [0.0, 7.99, 10.17], [2.0, 9.99, 10.17], [2.0, 7.99, 12.0], [0.0, 9.99, 12.0], [0.0, 7.99, 13.82], [2.0, 9.99, 13.82], [2.0, 7.99, 15.64], [0.0, 9.99, 15.64], [0.0, 8.0, 17.5], [2.0, 9.98, 17.48], [2.0, 8.01, 19.4], [0.0, 9.98, 19.25], [3.99, 5.65, 34.3], [2.0, 4.05, 34.42], [3.99, 1.24, 33.93], [3.99, 3.52, 32.85], [-0.0, 5.87, 31.84], [2.0, 3.09, 31.3], [0.0, 1.41, 31.14], [2.0, 1.05, 29.49], [2.0, 5.33, 29.37], [0.0, 2.57, 28.74], [0.0, 4.86, 27.78], [2.0, 1.16, 26.83], [2.0, 4.4, 26.19], [0.0, 2.68, 26.08], [2.0, 2.33, 24.4], [0.0, 0.65, 24.34], [0.0, 3.86, 23.69], [0.0, 6.22, 22.78], [2.0, 2.46, 21.59], [2.0, 5.88, 21.2], [0.0, 4.1, 21.16], [1.99, 11.65, 34.3], [3.99, 10.04, 34.42], [2.0, 7.24, 33.93], [2.0, 9.51, 32.85], [2.0, 11.86, 31.84], [-0.0, 9.09, 31.3], [2.0, 7.41, 31.14], [0.0, 7.05, 29.49], [0.0, 11.32, 29.37], [2.0, 8.56, 28.74], [2.0, 10.85, 27.78], [0.0, 7.16, 26.83], [0.0, 10.4, 26.19], [2.0, 8.67, 26.08], [0.0, 8.32, 24.4], [2.0, 6.64, 24.34], [2.0, 9.85, 23.69], [2.0, 0.22, 22.78], [0.0, 8.46, 21.59], [4.0, 11.87, 21.2], [2.0, 10.09, 21.16]], "largest_force_eV_per_A": 0.046}, "notes_on_the_results": {"warnings": ["The comparison with measurements was made on an earlier build than this pair's runs, and wasn't repeated on theirs."], "why_null": "Values of bare_work_function_eV, contact_potential_eV and other_endings that aren't known to be sound are left out."}, "run_times": ["structure search with the learned potential PET-MAD and D3 (90 atoms): 154 s on 16 vCPUs (AMD EPYC).", "r²SCAN+rVV10 relaxation of a slab in our DFT code, 3 runs (42 to 90 atoms): 90 to 796 s each on 16 vCPUs (AMD EPYC, Intel Xeon).", "r²SCAN+rVV10 single point of a slab in our DFT code (90 atoms): 333 s on 60 vCPUs (Intel Xeon).", "r²SCAN+rVV10 single point of a slab in our DFT code, 2 runs (42 to 48 atoms): 70 to 251 s each on 16 vCPUs (AMD EPYC, Intel Xeon).", "r²SCAN+rVV10 single point of a slab, with spin, in our DFT code, 2 runs (90 atoms): 402 to 868 s each on 32 vCPUs (Intel Xeon).", "r²SCAN+rVV10 single point of a slab, with spin, in our DFT code, 2 runs (48 atoms): 326 to 345 s each on 16 vCPUs (Intel Xeon).", "r²SCAN+rVV10 single point of a slab in our DFT code (42 atoms): 152 s on 16 vCPUs (Intel Xeon).", "r²SCAN+rVV10 relaxation of a slab in our DFT code (90 atoms): 343 s on 32 vCPUs (AMD EPYC).", "r²SCAN+rVV10 relaxation of a slab in our DFT code (48 atoms): 133 s on 16 vCPUs (AMD EPYC).", "energies of bare slabs, with their faces cut and relaxed, in the learned potential PET-MAD with D3 (48 atoms): 15 s on 4 vCPUs (AMD EPYC)."]}